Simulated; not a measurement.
{"formula": "SbTeI", "space_group": "C2/m", "property": "dielectric response", "method": {"name": "r²SCAN perturbation theory for the field, and r²SCAN+rVV10 finite displacements for the vibrations, at 0 K", "program": "dft", "known_error": "In our tests against measurements, in r²SCAN, electronic permittivities of main-group and closed-shell compounds were typically 4% too high (65 crystals), and static ones over 40 were from 6 to 130% too high, the largest worst (8, mostly measured at room temperature)."}, "notes": ["In our tests on crystals that have gaps under 1.5 eV and no Pb or Bi, the electronic permittivity was up to 40% off.", "The indices and the reflectance, at normal incidence, hold well below the gap and above the vibrations, and the polarisability is by Clausius and Mossotti's relation. A single permittivity is a mean over directions, and the single index and the reflectance follow from the mean electronic permittivity. The principal indices are listed lowest first, and the birefringence is their spread.", "Tensors have x along a and y in the plane of a and b, and a Born tensor is that of the atom at its site's listed position, with a row for each direction of the field.", "The listed frequencies are harmonic, at Γ and transverse, with each degenerate set given once. Stability away from Γ wasn't calculated.", "The values leave out spin–orbit coupling.", "The remaining notes are on the crystal's structure and ground state.", "With spin–orbit coupling a gap in r²SCAN+rVV10 is usually too narrow, so it needn't be nearer the real one than the gap without."], "caution": "Some of these results are doubtful; see the notes after them.", "values": {"static_permittivity": 43.1, "electronic_permittivity": 10.9, "ionic_permittivity": 32.3, "refractive_index": 3.3, "principal_refractive_indices": [2.714, 3.318, 3.768], "birefringence": 1.054, "reflectance_below_the_gap": 0.286, "electronic_polarisability_Å3_per_formula_unit": 19.6, "static_permittivity_tensor": [[11.4, 0, 5.8], [0, 94.9, 0], [5.8, 0, 23.1]], "electronic_permittivity_tensor": [[8.08, 0, 1.45], [0, 14.2, 0], [1.45, 0, 10.3]], "born_charges_e": [{"site": "Sb", "mean": 3.78, "tensor": [[1.87, 0, 1.08], [0, 6.24, 0], [1.27, 0, 3.22]]}, {"site": "Te", "mean": -1.2, "tensor": [[-0.03, 0, -0.6], [0, -2.67, 0], [-0.29, 0, -0.9]]}, {"site": "I", "mean": -2.58, "tensor": [[-1.84, 0, -0.49], [0, -3.58, 0], [-0.98, 0, -2.32]]}], "infrared_active_frequencies_cm-1": [46, 57, 86, 111, 149, 178], "permittivity_that_each_adds": [25.3, 3.62, 1.12, 1.63, 0.6, 0.03], "other_optical_frequencies_cm-1": [43, 47, 62, 68, 82, 102, 109, 149, 174], "highest_polar_longitudinal_frequency_cm-1": 179}, "structure": {"cell": {"a": 13.865, "b": 4.251, "c": 9.355, "beta": 129.02}, "sites": [["Sb", "4i", 0.1322, 0, 0.2554], ["Te", "4i", 0.1761, 0, 0.5955], ["I", "4i", 0.4193, 0, 0.1359]], "relaxed_in": "r²SCAN+rVV10", "starting_structure": "a measured one from the Crystallography Open Database"}, "ground_state": {"method": "r²SCAN+rVV10", "program": "dft", "energy_above_hull_meV_per_atom": 0, "magnetic_order": "none"}, "notes_on_the_results": {"notes": ["The least direct gap is only 1.30 eV in r²SCAN+rVV10, whose gaps are usually too narrow, so the electronic permittivity and the figures that grow with it may be too large. In our tests r²SCAN's ε∞ was 7% above measurement in GaAs, but 29% in Cu₂O, whose band edge has d states.", "Of the 32.3 that the ions add to the mean permittivity, 25.3 comes from the vibration at 46 cm⁻¹ (kinetic energy 55% I and 44% Sb) and 3.62 from that at 57 cm⁻¹ (66% I, 22% Sb and 13% Te). The polar vibrations' mean frequency, weighted by what each adds and taken over inverse squares, is 49 cm⁻¹.", "The lowest optical vibration's kinetic energy is 43% Sb, 32% Te and 24% I, and the highest one's 56% Sb and 42% Te.", "The structure's symmetry forbids piezoelectricity.", "The remaining notes are on the crystal's structure and ground state.", "At its size, the gap in r²SCAN+rVV10 is typically 20 to 40% too narrow, by our tests, and can be under half the real one."]}, "run_times": {"this_property": ["r²SCAN+rVV10 finite-difference Γ-point phonons with their ground state, 2 runs (6 atoms): 20 s (120 k-points) and 3.0 min (432 k-points) on 16 vCPUs.", "r²SCAN DFPT permittivity and Born charges with their ground state (6 atoms, 120 k-points, further k-points of its own for the field's response): 60 s on 16 vCPUs (AMD EPYC).", "Together these used 70 vCPU-minutes."]}}